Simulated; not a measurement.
{"formula": "TiTcPtGa", "space_group": "F-43m", "property": "relaxed structure and formation energy", "method": {"name": "r²SCAN", "program": "dft", "known_error": "On alloys and other crystals with few anions or none in our tests, it missed measured formation enthalpies by 0.05 eV per atom and volumes by 1.5% on average. Its competing phases and elements may have used any of our builds. Put on one zero, their energies agreed within 0.13 meV per atom in nine of ten, but about one magnetic run in fifty ended in another state."}, "notes": ["A learned potential took the relaxation's first steps, and DFT finished it. No distortion of lower symmetry was looked for, except any that an order of spins or orbitals brings, so the crystal may be unstable against one.", "The hull is built from a list of measured and predicted phases of these elements, in the same method. Most of those were relaxed by a learned potential and then loosely by DFT, which in a few left the potential's cell as it was.", "In our tests the cohesive energies of 22 transition metals missed by 0.4 eV per atom on average, and a compound carries its elements' errors in proportion.", "The density takes Tc's mass number as 98.", "Our list of phases has no other structure of this formula, so none was compared.", "Technetium has no stable isotope, so this crystal is radioactive."], "caution": "Some of these results are doubtful; see the notes after them.", "structure": {"cell": {"a": 6.142}, "sites": [["Ti", "4a", 0, 0, 0], ["Tc", "4c", 0.25, 0.25, 0.25], ["Pt", "4d", 0.75, 0.75, 0.75], ["Ga", "4b", 0.5, 0.5, 0.5]], "relaxed_in": "r²SCAN", "before_relaxation": {"source": "a calculated one from the Open Quantum Materials Database", "space_group": "F-43m", "cell": {"a": 6.179}, "sites": [["Ti", "4a", 0, 0, 0], ["Tc", "4c", 0.25, 0.25, 0.25], ["Pt", "4d", 0.75, 0.75, 0.75], ["Ga", "4b", 0.5, 0.5, 0.5]]}}, "values": {"formation_energy_eV_per_atom": -0.756, "energy_above_hull_meV_per_atom": 0, "cohesive_energy_eV_per_atom": 5.62, "band_gap_eV": 0.0, "states_at_fermi_level_per_eV_per_atom": 0.03, "unenhanced_sommerfeld_coefficient_mJ_per_K2_per_mol_of_atoms": 0.07, "density_g_per_cm3": 11.77, "volume_Å3_per_atom": 14.48, "magnetic_order": "none", "formation_energy_with_spin_orbit_eV_per_atom": -0.748, "band_gap_with_spin_orbit_eV": 0.0, "states_at_fermi_level_with_spin_orbit_per_eV_per_atom": null, "dimensions_of_bonding": 3, "is_polar": false, "nearest_neighbours_Å": {"Tc–Ga": 2.66, "Ti–Pt": 2.66, "Ti–Tc": 2.66}, "neighbours": {"Ti": "4 Tc at 2.66 Å, 4 Pt at 2.66 Å and 6 Ga at 3.07 Å", "Tc": "4 Ga at 2.66 Å, 4 Ti at 2.66 Å and 6 Pt at 3.07 Å", "Pt": "4 Ti at 2.66 Å, 4 Ga at 2.66 Å and 6 Tc at 3.07 Å", "Ga": "4 Tc at 2.66 Å, 4 Pt at 2.66 Å and 6 Ti at 3.07 Å"}, "lowest_mixture_of_other_formulas": [{"formula": "TiPtGa", "space_group": "P-62c", "share_of_atoms": 0.375, "formation_energy_eV_per_atom": -0.909, "structure_is_by_analogy": true}, {"formula": "TiTc4Ga", "space_group": "Cmmm", "share_of_atoms": 0.375, "formation_energy_eV_per_atom": -0.405, "structure_is_by_analogy": true}, {"formula": "Pt2TiGa", "space_group": "P6_3/mmc", "share_of_atoms": 0.25, "formation_energy_eV_per_atom": -0.897, "structure_is_from": "Alexandria"}], "energy_above_that_mixture_meV_per_atom": -39}, "notes_on_the_results": {"notes": ["The values with spin–orbit coupling rest on a further run, with no atom moved. All the others leave it out. The states vary steeply with energy near the Fermi level, so their average can be far from the density at that level itself.", "The states at the Fermi level are averaged over about 0.1 eV. Its bands overlap so little that this average may be what gives it most of them, so they and the Sommerfeld coefficient are only rough.", "The formation energy is relative to ω-Ti (lower in r²SCAN than its usual form), hcp Tc, fcc Pt and α-Ga.", "No lower state came from starting with parallel spins.", "It has no gap, as the valence and conduction bands overlap, by at least 0.03 eV.", "With spin–orbit coupling any gap is at most 0.03 eV.", "Its bands, in r²SCAN, touch or overlap only slightly, and that functional can close a real gap."]}, "run_times": {"relaxation_and_ground_state": ["The learned potential PET-MAD, first guess at the structure, which DFT may not use (4 atoms): 16 s on 4 vCPUs (Intel Xeon).", "r²SCAN single point, 4 runs (4 atoms): from 7 s (8×8×8 k-mesh, light settings) to 11 s (6×6×6 k-mesh, spin-polarised) on 4 vCPUs (Intel Xeon), summing to 37 s.", "r²SCAN relaxation, 2 runs (4 atoms): 16 s (9×9×9 k-mesh, 4 steps) and 25 s (15×15×15 k-mesh, 3 steps) on 4 vCPUs (Intel Xeon).", "r²SCAN single point with band energies, 3 runs (4 atoms, 9×9×9 k-mesh): from 9 s (bands at 8 k-points) to 26 s (bands at 414 k-points) on 4 vCPUs (Intel Xeon), summing to 52 s.", "r²SCAN single point with density of states (4 atoms, 13×13×13 k-mesh): 19 s on 4 vCPUs (Intel Xeon).", "r²SCAN+SOC single point with density of states (4 atoms, 13×13×13 k-mesh): 24 s on 16 vCPUs (Intel Xeon).", "r²SCAN+SOC single point with band energies (4 atoms, 13×13×13 k-mesh, bands at 8 k-points): 21 s on 4 vCPUs (Intel Xeon).", "r²SCAN+SOC single point with band energies (4 atoms, 13×13×13 k-mesh, with a search for the band edges over many further k-points): 25 s on 16 vCPUs (Intel Xeon).", "Together these used 25 vCPU-minutes."]}}